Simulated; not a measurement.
{"formula": "Rh5AuAl4", "space_group": "P4/mmm", "property": "orbital make-up of the electronic states", "method": {"name": "r²SCAN, with Löwdin's projections of the states", "program": "our DFT code", "known_error": "In our tests on 61 crystals, our DFT code and VASP agreed within 0.05 eV on a centre and 1 point on a share nine times in ten, but another choice of orbitals often changes a share by 10 to 60% of itself, and typically moves a centre by 0.1 eV, or by 0.3 for an early metal's d and 0.7 for a metal's p."}, "notes": ["Our DFT code projects the states on free atoms' orbitals, made orthogonal by Löwdin's method, and our own script averages over energy, so counts and shares are approximate.", "A shell's centre is the mean energy of the middle 80% of its filled states, over all its element's atoms, and its marks are the means around their 10% and 90% points. Its count includes its share of the bonds, so a formally empty shell has one too.", "Energies are from the Fermi level, and states are counted down to −12 eV, or −17 for Al 3p. A shell may have gaps between its marks, so its centre is a mean and needn't be a level. Weight in a distant band can pull a mark far out, and the centre too.", "Densities of states are of both spins, and are converged to about 5%, except beside narrow peaks and in dips. Those at the Fermi level are averaged over about 0.1 eV, so beside a steep edge they take in its tail.", "The rest of the states lies in shells that aren't named, such as most elements' outer s, or in no orbital, as between the atoms. Most metals' empty p shells aren't projected on, so their neighbours' counts and shares take in part of that weight.", "These states are calculated without spin–orbit coupling, which would split Au 5d."], "structure": {"cell": {"a": 2.968, "c": 15.594}, "sites": [["Rh", "1a", 0, 0, 0], ["Rh", "2g", 0, 0, 0.1895], ["Rh", "2g", 0, 0, 0.3771], ["Au", "1d", 0.5, 0.5, 0.5], ["Al", "2h", 0.5, 0.5, 0.0967], ["Al", "2h", 0.5, 0.5, 0.2908]], "relaxed_in": "r²SCAN", "starting_structure": "a calculated one from the Alexandria database"}, "values": {"filled_shells": {"Rh 4d": {"electrons_per_atom": 8.5, "centre_eV": -2.94, "lower_mark_eV": -5.5, "upper_mark_eV": -1.0}, "Au 5d": {"electrons_per_atom": 9.7, "centre_eV": -4.01, "lower_mark_eV": -5.6, "upper_mark_eV": -1.5}, "Al 3p": {"electrons_per_atom": 2.0, "centre_eV": -4.46, "lower_mark_eV": -7.7, "upper_mark_eV": -1.5}}, "states_at_the_fermi_level_per_eV_per_atom": 0.3, "mean_states_per_eV_per_atom_in_ranges_from_the_fermi_level": {"−1.5 to 0 eV": 0.66, "−0.3 to 0 eV": 0.35, "0 to 0.3 eV": 0.25, "0 to 1.5 eV": 0.35}, "shares_at_the_fermi_level_percent": {"Rh 4d": 71, "Al 3p": 13, "Au 5d": 7, "the rest": 9}, "states_at_the_fermi_level_per_eV_per_atom_of_its_element": {"Rh 4d": 0.43, "Au 5d": 0.21, "Al 3p": 0.096}}, "ground_state": {"method": "r²SCAN", "program": "our DFT code", "energy_above_hull_meV_per_atom": 9, "magnetic_order": "none"}, "notes_on_the_results": {"notes": ["Within 1.5 eV of the Fermi level the density of states, per eV and atom and averaged over about 0.1 eV, is highest (0.99) at −1.30 eV. Within 1.5 eV of the Fermi level it is lowest (0.25) at +0.20 eV."]}, "run_times": {"this_property": ["Our DFT code, r²SCAN single point with density of states (10 atoms, 432 k-points, 2,420-point k-mesh for the density of states): 13 s on 16 vCPUs (AMD EPYC)."]}}